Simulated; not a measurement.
{"formula": "MgPd2Ga2", "space_group": "P4/mbm", "property": "relaxed structure and formation energy", "method": {"name": "r²SCAN", "program": "dft", "known_error": "On alloys and other crystals with few anions or none in our tests, it missed measured formation enthalpies by 0.05 eV per atom and volumes by 1.5% on average. Its competing phases and elements may have used any of our builds. Put on one zero, their energies agreed within 0.13 meV per atom in nine of ten, but about one magnetic run in fifty ended in another state."}, "notes": ["A learned potential took the relaxation's first steps, and DFT finished it. No distortion of lower symmetry was looked for, except any that an order of spins or orbitals brings, so the crystal may be unstable against one.", "The hull is built from a list of measured and predicted phases of these elements, in the same method. Most of those were relaxed by a learned potential and then loosely by DFT, which in a few left the potential's cell as it was.", "In our tests the cohesive energies of 22 transition metals missed by 0.4 eV per atom on average, and a compound carries its elements' errors in proportion.", "The states at the Fermi level are averaged over about 0.1 eV.", "The formation energy is relative to hcp Mg, fcc Pd (ferromagnetic in r²SCAN, unlike the real metal; the moments lower that metal by about 10 meV per Pd atom) and α-Ga."], "structure": {"cell": {"a": 7.227, "c": 2.998}, "sites": [["Mg", "2a", 0, 0, 0], ["Pd", "4h", 0.1707, 0.6707, 0.5], ["Ga", "4g", 0.3715, 0.8715, 0]], "relaxed_in": "r²SCAN", "before_relaxation": {"source": "a calculated one from the Alexandria database", "space_group": "P4/mbm", "cell": {"a": 7.259, "c": 3.056}, "sites": [["Mg", "2a", 0, 0, 0], ["Pd", "4h", 0.1689, 0.6689, 0.5], ["Ga", "4g", 0.3699, 0.8699, 0]]}}, "values": {"formation_energy_eV_per_atom": -0.574, "energy_above_hull_meV_per_atom": 45, "cohesive_energy_eV_per_atom": 3.69, "band_gap_eV": 0.0, "states_at_fermi_level_per_eV_per_atom": 0.23, "unenhanced_sommerfeld_coefficient_mJ_per_K2_per_mol_of_atoms": 0.54, "density_g_per_cm3": 7.99, "volume_Å3_per_atom": 15.66, "magnetic_order": "none", "dimensions_of_bonding": 3, "is_polar": false, "nearest_neighbours_Å": {"Pd–Ga": 2.54, "Mg–Ga": 2.84}, "neighbours": {"Mg": "4 Ga at 2.84 Å, 2 Mg at 3.00 Å and 8 Pd at 3.07 Å", "Pd": "6 Ga (2 at 2.54 and 4 at 2.65 Å), 2 Pd at 3.00 Å and 4 Mg at 3.07 Å", "Ga": "6 Pd (2 at 2.54 and 4 at 2.65 Å), 3 Ga (1 at 2.63 and 2 at 3.00 Å) and 2 Mg at 2.84 Å"}, "lowest_mixture_of_other_formulas": [{"formula": "MgPdGa", "space_group": "Pnma", "share_of_atoms": 0.6, "formation_energy_eV_per_atom": -0.594, "structure_is_by_analogy": true}, {"formula": "PdGa", "space_group": "P2_13", "share_of_atoms": 0.4, "formation_energy_eV_per_atom": -0.656, "structure_is_from": "the Materials Project"}], "energy_above_that_mixture_meV_per_atom": 45}, "notes_on_the_results": {"notes": ["Another structure of this formula, one from Alexandria in space group C2/c, lies 16 meV per atom below the crystal. That structure has a formation energy of −0.590 eV per atom and 16.0 Å³ per atom, and is listed with 10 atoms in its primitive cell. On its own mesh of k-points, that structure's gap is zero in r²SCAN.", "No lower state came from starting with parallel spins."]}, "run_times": {"relaxation_and_ground_state": ["The learned potential PET-MAD, first guess at the structure, which DFT may not use (10 atoms): 17 s on 4 vCPUs (AMD EPYC).", "r²SCAN single point, 5 runs (10 atoms): from 11 s (72 k-points, spin-polarised) to 22 s (192 k-points, spin-polarised, light settings) on 4 vCPUs (Intel Xeon), summing to 81 s.", "r²SCAN relaxation (10 atoms, 252 k-points, 6 steps): 27 s on 4 vCPUs (Intel Xeon).", "r²SCAN single point with band energies (10 atoms, 288 k-points, bands at 160 k-points): 15 s on 16 vCPUs (Intel Xeon).", "Together these used 12 vCPU-minutes."]}}